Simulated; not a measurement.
{"formula": "NaCd2AlO4", "space_group": "I-42m", "property": "relaxed structure and formation energy", "method": {"name": "r²SCAN", "program": "dft", "known_error": "On oxides and halides in our tests, it missed measured formation enthalpies by 0.07 eV per atom and volumes by 1% on average. Its competing phases and elements may have used any of our builds. Put on one zero, their energies agreed within 0.13 meV per atom in nine of ten, but about one magnetic run in fifty ended in another state."}, "notes": ["A learned potential took the relaxation's first steps, and DFT finished it. No distortion of lower symmetry was looked for, except any that an order of spins or orbitals brings, so the crystal may be unstable against one.", "The hull is built from a list of measured and predicted phases of these elements, in the same method. Most of those were relaxed by a learned potential and then loosely by DFT, which in a few left the potential's cell as it was.", "The formation energy is relative to bcc Na, hcp Cd, fcc Al and O₂ molecules.", "Our list of phases has no other structure of this formula, so none was compared.", "The gap of an oxide of Zn, Cd, In or tetravalent Sn in r²SCAN is often half the real one."], "structure": {"cell": {"a": 5.14, "c": 8.516}, "sites": [["Na", "2a", 0, 0, 0], ["Cd", "4d", 0, 0.5, 0.25], ["Al", "2b", 0, 0, 0.5], ["O", "8i", 0.2054, 0.2054, 0.3879]], "relaxed_in": "r²SCAN", "before_relaxation": {"source": "a calculated one from the Alexandria database", "space_group": "I-42m", "cell": {"a": 5.174, "c": 8.789}, "sites": [["Na", "2a", 0, 0, 0], ["Cd", "4d", 0, 0.5, 0.25], ["Al", "2b", 0, 0, 0.5], ["O", "8i", 0.205, 0.205, 0.3886]]}}, "values": {"formation_energy_eV_per_atom": -1.971, "energy_above_hull_meV_per_atom": 65, "cohesive_energy_eV_per_atom": 4.24, "band_gap_eV": 1.76, "gap_is_direct": false, "least_direct_gap_eV": 2.11, "density_g_per_cm3": 5.0, "volume_Å3_per_atom": 14.06, "magnetic_order": "none", "dimensions_of_bonding": 3, "is_polar": false, "nearest_neighbours_Å": {"Al–O": 1.77, "Cd–O": 2.19, "Na–O": 2.34}, "neighbours": {"Na": "4 O at 2.34 Å [NaO₄, with angles of 100 and 132°]", "Cd": "4 O at 2.19 Å [CdO₄ tetrahedron, angles 107 to 115°]", "Al": "4 O at 1.77 Å [AlO₄ tetrahedron, angles 107 to 115°]", "O": "1 Al at 1.77 Å, 2 Cd at 2.19 Å and 1 Na at 2.34 Å"}, "shortest_distances_of_other_pairs_Å": {"Na–Cd": 3.34, "Cd–Al": 3.34, "Na–Al": 3.63, "Cd–Cd": 3.63}, "lowest_mixture_of_other_formulas": [{"formula": "CdO", "space_group": "Fm-3m", "share_of_atoms": 0.5, "formation_energy_eV_per_atom": -1.257, "structure_is_from": "the Materials Project"}, {"formula": "NaAlO2", "space_group": "Pna2_1", "share_of_atoms": 0.5, "formation_energy_eV_per_atom": -2.814, "structure_is_from": "the Materials Project"}], "energy_above_that_mixture_meV_per_atom": 65}, "notes_on_the_results": {"notes": ["Through its 4 O, Na shares corners with 8 Cd and 4 Al. Through its 4 O, Cd shares corners with 4 Na, 4 Cd (Cd–O–Cd 112°) and 4 Al. Through its 4 O, Al shares corners with 4 Na and 8 Cd.", "No moments survive from a start with parallel spins.", "The band gap is indirect, from the zone-boundary point k = (0.5, 0.5, 0) to Γ. The least direct gap lies at Γ. Here k is in the reciprocal axes of the conventional cell."]}, "run_times": {"relaxation_and_ground_state": ["The learned potential PET-MAD, first guess at the structure, which DFT may not use (8 atoms): 12 s on 4 vCPUs (Intel Xeon).", "r²SCAN single point, 2 runs (8 atoms): 6 s (300 k-points) and 8 s (75 k-points, spin-polarised) on 4 vCPUs (AMD EPYC).", "r²SCAN relaxation (8 atoms, 75 k-points, 5 steps): 15 s on 4 vCPUs (Intel Xeon).", "r²SCAN single point with band energies, 2 runs (8 atoms, 75 k-points): 4 s (bands at 7 k-points) and 6 s (bands at 62 k-points) on 4 vCPUs.", "Together these used 3.4 vCPU-minutes."]}}